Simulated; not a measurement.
{"formula": "Na2SrOsCl8", "space_group": "P2/m", "property": "refractive index and optical absorption", "method": {"name": "r²SCAN+rVV10 by independent particles, moved to HSE06's gap, without excitons, local fields, phonons or spin–orbit coupling", "program": "dft", "known_error": "We have no test on magnets, and in our tests on 54 other crystals with direct gaps over 1.2 eV, it missed the refractive index measured below the gap by 3% on average."}, "notes": ["Spin–orbit coupling, which is left out, may change the gap and this spectrum.", "The onsets share the error of HSE06's gap. In our one test on a magnet of a 4d or 5d metal HSE06's gap was about 2 eV wider than the measured one, and in 44 magnetic insulators of 3d metals it missed by 0.7 eV on average.", "The remaining notes are on the crystal's structure and ground state.", "Without a U, the gap in r²SCAN+rVV10 of a compound with moments on an open d shell can be several times too narrow.", "With spin–orbit coupling a gap in r²SCAN+rVV10 is usually too narrow, so it needn't be nearer the real one than the gap without.", "The magnetic orders were compared without spin–orbit coupling, which is strong on Os, and can change which is lowest.", "r²SCAN+rVV10 can choose the wrong magnetic order, or give one to a crystal that really has none."], "caution": "Some of these results are doubtful; see the notes after them.", "values": {"refractive_index_at_long_wavelengths": 1.83, "electronic_permittivity": 3.37, "refractive_index_at_589_nm": 1.91, "refractive_index_at_589_nm_by_polarisation": {"along b": 1.86, "at 38° from a": 1.86, "at 38° from c": 2.01}, "birefringence_at_long_wavelengths": 0.088, "birefringence_at_589_nm": 0.15, "abbe_number": null, "onset_of_direct_absorption_at_1_per_μm_eV": 1.96, "onset_above_band_gap_eV": 0.07, "onset_of_direct_absorption_at_10_per_μm_eV": 2.74, "direct_absorption_at_589_nm_per_μm": 0, "efficiency_of_an_ideal_solar_cell_0.5_μm_thick_by_direct_absorption_percent": 10.3}, "structure": {"cell": {"a": 6.162, "b": 8.193, "c": 6.221, "beta": 90.14}, "sites": [["Na", "2i", 0, 0.2496, 0], ["Sr", "1g", 0.5, 0, 0.5], ["Os", "1h", 0.5, 0.5, 0.5], ["Cl", "2m", 0.2325, 0, 0.855], ["Cl", "2n", 0.2893, 0.5, 0.8066], ["Cl", "4o", 0.2732, 0.2973, 0.3511]], "relaxed_in": "r²SCAN+rVV10", "starting_structure": "a calculated one from the Alexandria database"}, "ground_state": {"method": "r²SCAN+rVV10", "program": "dft", "energy_above_hull_meV_per_atom": 84, "magnetic_order": "antiferromagnetic"}, "notes_on_the_results": {"notes": ["Every transition is moved up by 1.17 eV, which makes the least direct gap 1.89 eV, as in HSE06. That is also its band gap.", "The transition across r²SCAN+rVV10's least direct gap is forbidden or nearly so: its Kane energy 2|p|²/m is under 0.01 eV. No transition at that point up to 3.0 eV higher has a mean Kane energy of 1 eV.", "Some polarisation reaches 1 per μm at 1.95 eV, but from 2.05 to 2.40 eV none does, and only at 2.71 eV do they all. The first polarisation lies at 23° from c and the last along b, 90° apart. In between, the strongest absorption falls back to 0.00 per μm, at 2.19 eV.", "Up to 9 eV, the mean ε₂, smoothed by 0.1 eV, has peaks of 0.92 at 2.8 eV, 2.2 at 4.2 eV, 2.1 at 6.4 eV and 4.8 at 7.8 eV.", "The mean index doesn't rise from 656 nm to 486, where it is 1.93 and 1.88, so it has no Abbe number.", "Sunlight (AM1.5G) offers 17.2 mA/cm² above the band gap of 1.89 eV, of which a film 500 nm thick on a mirror, with no reflection at its front, absorbs 7.2. With only the radiative loss of a perfect absorber with that gap, a film's efficiency would be 10.3%. That is as uncertain as the absorption near the edge.", "The shift exceeds the gap that it corrects, so the strength of the absorption near the edge is uncertain. Where that absorption is strong, the index is uncertain too, even at long wavelengths. In a magnet one shift for all transitions is crude, and those within an ion's own shell, which colour many such crystals, are missing. If p, d or f levels of Os form a band edge, spin–orbit coupling mixes them, which can brighten a weak or forbidden transition, though not one that parity forbids, and can shrink the spread between polarisations.", "A weaker band lies below the main absorption, and the onset at 1 per μm may be either's.", "The remaining notes are on the crystal's structure and ground state.", "By the formula's charges, its Os has four 5d electrons, and in an octahedron spin–orbit coupling usually leaves such an ion with no moment (J = 0). So the real crystal may well have no moments on Os, and no order of them. In our tests K₂OsBr₆ and Ba₂YIrO₆ kept their moments even with the coupling, though both are really non-magnetic (Warzanowski et al., doi:10.1103/PhysRevB.108.125120, 2023; and Hammerath et al., arXiv:1707.06027, 2017)."]}, "run_times": {"this_property": ["HSE06 single point with band energies (24 atoms, 16 k-points, bands at 4 k-points, spin-polarised): 53 s on 32 vCPUs (Intel Xeon).", "r²SCAN+rVV10 single point with independent-particle optics (24 atoms, 75 k-points, 233 bands, k·p interpolation between the k-points, spin-polarised): 2.5 min on 16 vCPUs (Intel Xeon).", "r²SCAN+rVV10 single point with independent-particle optics (24 atoms, 75 k-points, 1 k-point for the optics, 57 empty bands, spin-polarised): 85 s on 16 vCPUs (Intel Xeon).", "Together these used 91 vCPU-minutes."]}}